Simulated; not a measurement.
{"material": "amorphous Ge₃₄Te₆₆", "family": "selector and phase-change alloys", "design": {"base": "Te", "second": "Ge", "second_percent": 34, "third": null, "third_percent": 0, "fourth": null, "fourth_percent": 0}, "nominal_atomic_percent": {"Ge": 34.0, "Te": 66.0}, "method": "One cell of this glass, which learned potentials quenched from the melt and DFT then relaxed. One cell's values scatter about the glass's. The melts were cooled under a load, which was chosen to bring six trial glasses near their measured densities. So fast a quench leaves more disorder than a real glass has, and the composition may really crystallise or unmix. VASP then calculated the cells in r²SCAN+rVV10 at one k-point, without spin. A cell counts as relaxed if no force is over 0.15 eV/Å. A learned potential proposes how the ions follow a strain or a field, and directions in which it slides are pinned. That can leave one cell's modulus a fifth too high. The moduli are Voigt's averages, an upper bound. Neighbours are counted within 0.4 Å of the sum of their covalent radii but not across four-membered rings, and their means are over the atoms. The mean bond length averages each kind of bond's median. The formation energy is from the elements' crystals and molecules, whose runs had their own cutoff and k-meshes, with no correction. The electrons' responses are plain r²SCAN's. The spectrum is of independent electrons on a finer mesh, with the empty bands raised by HSE06's shift. Tauc's line is fitted where α is 100,000 to 400,000 per cm. The index is at 1550 nm, from that spectrum alone. The index leaves out the defects' absorption, below the Tauc gap or under 0.25 eV in r²SCAN. A nearly gapless cell's index can be a fifth from the others'.", "check_against_measurements": {"summary": "Against measurements on chalcogenide films and glasses, this method's mean error, and its root-mean-square error in a change, were: density 3% low and 4% (32 cases, and 1 with no value); Young's modulus 14% low and 20% (32 cases); index 7% high and 11% (18 cases); dielectric constant κ 4% high and 24% (8 cases, and 2 with no value); Tauc gap 22% low and 29% (27 cases). Over amorphous materials of all sorts, they were 1% high and 2% for 50 bond lengths, and 1% high and 13% for 53 coordination numbers. Between like materials the Tauc gap did no better than predicting no change. There were too few cases to judge dielectric constant κ. No formation energy or thermal conductivity was compared.", "properties": {"density": {"bar": "met", "least_change_taken_as_resolved": "10%"}, "Young's modulus": {"bar": "missed, with an error in a change of 20%, against a bar of 13% and 44% for predicting no change", "least_change_taken_as_resolved": "22%"}, "refractive index": {"bar": "missed, with an error in a change of 11%, against a bar of 3.5% and 22% for predicting no change", "least_change_taken_as_resolved": "13%"}, "mean bond length": {"bar": "missed, with an error in a change of 2.7% among films, against a bar of 2% and 22% for predicting no change", "least_change_taken_as_resolved": "4%"}, "mean coordination number": {"bar": "missed, with an error in a change of 13% (15% among films), against a bar of 10% and 69% for predicting no change", "least_change_taken_as_resolved": "17%"}}, "failed": {"Tauc gap, between like materials": "an error in a change of 29%, against a bar of 9% and 24% for predicting no change"}}, "doubts": ["Its gap in r²SCAN is under 0.25 eV on the spectrum's finer mesh, and defect levels often inflate such a cell's ε∞, which here is 16.5."], "atoms_in_the_cell": {"Ge": 34, "Te": 66}, "density_g_per_cm3": 5.467, "youngs_modulus_gpa": 24.315, "mean_coordination": 2.78, "mean_bond_length_angstrom": 2.676, "formation_energy_ev_per_atom": 0.059, "static_dielectric_constant": 26.58, "refractive_index": 4.741, "tauc_gap_ev": 0.481, "bulk_modulus_gpa": 19.545, "shear_modulus_gpa": 9.405, "electronic_dielectric_constant": 16.493, "hse06_gap_between_levels_at_gamma_ev": 0.613, "failures": [], "structure_from_the_learned_potential": {"cubic_cell_side_angstrom": 14.881, "positions_angstrom": {"Ge": [[2.44, 9.617, 0.391], [0.097, 4.146, 9.68], [12.862, 13.328, 11.368], [10.497, 8.183, 9.039], [9.267, 7.305, 12.368], [3.864, 10.044, 11.317], [5.856, 7.575, 6.572], [14.417, 6.877, 2.144], [7.846, 7.208, 0.985], [12.543, 1.543, 13.738], [4.681, 13.292, 10.658], [0.265, 10.6, 3.382], [8.568, 11.006, 0.194], [1.415, 0.704, 10.089], [7.006, 3.943, 6.523], [1.43, 3.902, 4.132], [6.676, 14.406, 11.703], [7.848, 5.421, 4.57], [11.717, 10.018, 5.727], [3.745, 0.161, 3.156], [13.113, 4.312, 6.056], [4.043, 11.502, 7.426], [13.328, 3.056, 2.601], [4.67, 2.751, 0.465], [14.775, 9.784, 13.216], [4.283, 3.891, 8.597], [10.666, 13.424, 12.965], [8.949, 14.069, 5.35], [2.965, 5.925, 7.967], [11.53, 8.31, 0.49], [12.548, 12.412, 5.67], [8.105, 10.78, 6.744], [11.612, 4.93, 11.28], [9.961, 13.718, 8.811]], "Te": [[1.988, 8.125, 2.49], [3.6, 6.43, 5.517], [3.146, 1.049, 14.027], [10.273, 1.146, 12.6], [3.74, 3.002, 11.06], [0.943, 3.743, 12.137], [7.505, 0.761, 3.843], [10.162, 6.076, 0.522], [4.791, 10.418, 1.15], [13.91, 10.818, 11.024], [11.943, 12.048, 1.323], [3.399, 14.351, 8.657], [5.877, 13.486, 3.109], [9.137, 4.636, 11.696], [14.269, 2.05, 4.792], [0.573, 3.965, 1.456], [11.909, 5.09, 3.714], [7.556, 13.435, 7.474], [14.62, 12.362, 7.342], [2.462, 9.683, 8.869], [9.23, 11.673, 4.396], [12.295, 7.445, 10.831], [3.015, 12.376, 12.402], [13.598, 13.141, 3.344], [8.624, 12.642, 11.344], [1.296, 2.547, 8.043], [2.148, 8.352, 12.948], [6.761, 7.63, 13.528], [11.235, 10.579, 8.352], [5.645, 10.086, 5.628], [0.597, 6.573, 8.905], [0.585, 11.462, 0.201], [4.999, 2.24, 6.67], [12.492, 3.396, 9.408], [6.698, 5.128, 8.86], [4.442, 2.682, 3.074], [11.689, 1.511, 1.335], [14.818, 6.115, 4.933], [12.618, 8.971, 2.775], [4.576, 7.751, 9.032], [10.664, 6.238, 7.281], [6.173, 6.047, 2.654], [14.36, 14.638, 13.18], [2.109, 14.32, 5.081], [6.928, 1.795, 10.479], [10.568, 10.074, 13.653], [6.616, 14.534, 14.372], [9.265, 2.564, 6.55], [13.884, 14.583, 9.106], [8.237, 9.462, 2.27], [2.67, 11.717, 4.424], [8.225, 8.503, 10.146], [6.224, 11.365, 13.797], [13.72, 7.514, 14.125], [1.942, 14.746, 1.324], [9.424, 13.435, 0.834], [9.482, 1.595, 9.292], [11.318, 14.737, 6.263], [14.479, 9.657, 5.917], [3.797, 5.136, 14.68], [9.442, 3.639, 3.4], [9.334, 7.529, 5.21], [5.283, 5.257, 12.382], [13.15, 4.137, 13.375], [7.149, 2.391, 14.638], [5.891, 11.291, 9.515]]}}, "structure_relaxed_by_dft": {"cubic_cell_side_angstrom": 14.9, "positions_angstrom": {"Ge": [[2.458, 9.604, 0.309], [0.097, 4.233, 9.635], [12.912, 13.365, 11.273], [10.563, 8.244, 9.142], [9.313, 7.262, 12.475], [3.898, 9.973, 11.191], [5.456, 7.64, 6.142], [14.573, 6.759, 2.218], [7.84, 7.217, 1.068], [12.682, 1.528, 13.735], [4.726, 13.325, 10.648], [0.41, 10.643, 3.336], [8.637, 11.041, 0.29], [1.47, 0.732, 10.059], [7.002, 4.101, 6.507], [1.313, 3.573, 4.342], [6.686, 14.435, 11.801], [7.211, 6.211, 5.119], [11.752, 10.168, 5.663], [3.685, 0.193, 3.156], [12.893, 4.286, 6.023], [4.106, 11.551, 7.36], [13.28, 2.971, 2.685], [4.599, 2.814, 0.423], [14.739, 9.8, 13.163], [4.025, 3.777, 8.526], [10.779, 13.447, 12.995], [8.888, 14.042, 5.495], [2.946, 5.973, 7.971], [11.595, 8.166, 0.612], [12.615, 12.566, 5.687], [8.229, 10.662, 6.84], [11.701, 5.001, 11.305], [9.9, 13.719, 8.922]], "Te": [[2.059, 8.173, 2.498], [3.232, 6.476, 5.411], [3.091, 1.099, 14.015], [10.462, 1.129, 12.511], [3.774, 3.056, 11.088], [0.955, 3.76, 12.092], [7.414, 0.817, 4.076], [10.094, 5.986, 0.546], [4.854, 10.287, 1.105], [14.04, 10.845, 10.912], [11.931, 11.942, 1.508], [3.462, 14.381, 8.604], [5.847, 13.578, 3.168], [9.208, 4.652, 11.576], [14.021, 1.896, 4.954], [0.665, 3.606, 1.666], [11.827, 5.057, 3.616], [7.495, 13.289, 7.598], [14.664, 12.375, 7.359], [2.577, 9.644, 8.692], [9.285, 11.69, 4.49], [12.399, 7.533, 10.927], [2.975, 12.281, 12.242], [13.645, 13.219, 3.315], [8.662, 12.706, 11.417], [1.399, 2.613, 7.998], [2.112, 8.373, 12.887], [6.805, 7.632, 13.571], [11.108, 10.652, 8.299], [5.667, 10.095, 5.445], [0.647, 6.716, 9.005], [0.613, 11.473, 0.107], [5.122, 2.239, 6.65], [12.513, 3.499, 9.364], [6.631, 5.106, 8.907], [4.346, 2.732, 3.026], [11.577, 1.655, 1.215], [14.829, 5.963, 5.038], [12.761, 8.814, 2.883], [4.887, 7.636, 8.782], [10.696, 6.319, 7.371], [6.126, 6.044, 2.71], [14.458, 14.613, 13.139], [1.978, 14.392, 5.037], [6.886, 1.728, 10.407], [10.637, 9.993, 13.836], [6.628, 14.631, 14.474], [9.304, 2.827, 6.236], [13.978, 14.682, 9.06], [8.309, 9.455, 2.356], [2.771, 11.803, 4.496], [8.312, 8.592, 10.314], [6.317, 11.377, 13.853], [13.809, 7.515, 14.2], [2.038, 14.576, 1.237], [9.545, 13.472, 0.872], [9.376, 1.517, 9.229], [11.271, 14.818, 6.321], [14.556, 9.706, 5.848], [3.692, 5.184, 14.594], [9.576, 3.312, 3.456], [9.467, 7.606, 5.225], [5.329, 5.281, 12.39], [13.275, 4.129, 13.427], [7.117, 2.459, 14.708], [5.943, 11.259, 9.561]]}}, "run_times": ["melt and quench on a learned NEP in LAMMPS, and an anneal on PET-MAD-S 1.6, 6 runs (100 atoms): 736 to 865 s each on 4 vCPUs (Intel Xeon).", "r²SCAN+rVV10 relaxation in VASP, 6 runs (100 atoms): 643 to 1,820 s each on 16 vCPUs (AMD EPYC, Intel Xeon).", "r²SCAN response to a field in VASP, with no result: 67 s on 16 vCPUs (Intel Xeon).", "r²SCAN+rVV10 elastic constants in VASP, 6 runs (100 atoms): 756 to 1,732 s each on 16 vCPUs (AMD EPYC, Intel Xeon).", "HSE06 levels in VASP, 4 runs (100 atoms): 233 to 349 s each on 16 vCPUs (AMD EPYC, Intel Xeon).", "r²SCAN optical spectrum in VASP, 4 runs (100 atoms): 452 to 782 s each on 16 vCPUs (AMD EPYC, Intel Xeon).", "r²SCAN response to a field in VASP, 3 runs (100 atoms): 1,940 to 3,741 s each on 16 vCPUs (AMD EPYC, Intel Xeon).", "r²SCAN+rVV10 force constants in VASP, 3 runs (100 atoms): 490 to 824 s each on 16 vCPUs (AMD EPYC, Intel Xeon)."]}